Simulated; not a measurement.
{"formula": "Cs2Ni3S4", "space_group": "P6_3/mmc", "property": "orbital make-up of the electronic states", "method": {"name": "r²SCAN+rVV10, with Löwdin's projections of the states", "program": "our DFT code", "known_error": "In our tests on 61 crystals, our DFT code and VASP agreed within 0.05 eV on a centre and 1 point on a share nine times in ten, but another choice of orbitals often changes a share by 10 to 60% of itself, and typically moves a centre by 0.1 eV, or by 0.3 for an early metal's d and 0.7 for a metal's p."}, "notes": ["Our DFT code projects the states on free atoms' orbitals, made orthogonal by Löwdin's method, and our own script averages over energy, so counts and shares are approximate.", "A shell's centre is the mean energy of the middle 80% of its filled states, over all its element's atoms, and its marks are the means around their 10% and 90% points. Its count includes its share of the bonds, so a formally empty shell has one too.", "Energies are from the valence-band top, and states are counted down to −12 eV, or −17 for Cs 5p and S 3p. A shell may have gaps between its marks, so its centre is a mean and needn't be a level. Weight in a distant band can pull a mark far out, and the centre too.", "The shares of the highest filled and the lowest empty state are means over any states that are degenerate with them. Those within 0.3 eV can differ, since a flatter band nearby can outweigh that state.", "The rest of the states lies in shells that aren't named, such as most elements' outer s, or in no orbital, as between the atoms. Most metals' empty p shells aren't projected on, so their neighbours' counts and shares take in part of that weight.", "The empty d shell of Cs isn't projected on, so the other atoms' shares take in part of that weight.", "These states are calculated without spin–orbit coupling, which would split Cs 5p.", "The remaining notes are on the crystal's structure and ground state.", "The gap in r²SCAN+rVV10 is typically 20 to 30% too narrow, by our tests."], "values": {"filled_shells": {"Cs 5p": {"electrons_per_atom": 6.0, "centre_eV": -8.91, "lower_mark_eV": -9.2, "upper_mark_eV": -8.3}, "Ni 3d": {"electrons_per_atom": 8.7, "centre_eV": -1.51, "lower_mark_eV": -4.1, "upper_mark_eV": -0.3}, "S 3p": {"electrons_per_atom": 4.8, "centre_eV": -3.66, "lower_mark_eV": -5.7, "upper_mark_eV": -1.1}}, "shares_within_0.3_eV_of_the_valence_band_top_percent": {"Ni 3d": 74, "S 3p": 22, "the rest": 3}, "shares_within_0.3_eV_of_the_conduction_band_bottom_percent": {"Ni 3d": 45, "S 3p": 43, "the rest": 12}, "shares_of_the_highest_filled_state_percent": {"Ni 3d": 51, "S 3p": 48, "the rest": 1}, "shares_of_the_lowest_empty_state_percent": {"Ni 3d": 46, "S 3p": 37, "the rest": 17}}, "structure": {"cell": {"a": 5.81, "c": 14.951}, "sites": [["Cs", "4f", "1/3", "2/3", 0.0877], ["Ni", "6h", 0.8337, 0.6674, 0.25], ["S", "4e", 0, 0, 0.1548], ["S", "4f", "1/3", "2/3", 0.6548]], "relaxed_in": "r²SCAN+rVV10", "starting_structure": "a calculated one from the Materials Project"}, "ground_state": {"method": "r²SCAN+rVV10", "program": "our DFT code", "energy_above_hull_meV_per_atom": 0, "magnetic_order": "none"}, "notes_on_the_results": {"notes": ["The highest energy at which Cs 5p holds most of the states is −8.57 eV, and the next band begins 2.45 eV above that."]}, "run_times": {"this_property": ["Our DFT code, r²SCAN+rVV10 single point with density of states (18 atoms, 75 k-points, 484-point k-mesh for the density of states): 28 s on 16 vCPUs (AMD EPYC)."]}}